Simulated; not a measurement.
{"formula": "VCrPt2", "space_group": "P4/mmm", "property": "relaxed structure and formation energy", "method": {"name": "r²SCAN", "program": "dft", "known_error": "On magnetic metals in our tests, it missed measured formation enthalpies by 0.08 eV per atom and volumes by 2% on average. Its competing phases and elements may have used any of our builds. Put on one zero, their energies agreed within 0.13 meV per atom in nine of ten, but about one magnetic run in fifty ended in another state."}, "notes": ["A learned potential took the relaxation's first steps, and DFT finished it. No distortion of lower symmetry was looked for, except any that an order of spins or orbitals brings, so the crystal may be unstable against one.", "The values with spin–orbit coupling rest on a further run, with no atom moved and the spins started along c. All the others leave it out.", "The hull is built from a list of measured and predicted phases of these elements, in the same method. Most of those were relaxed by a learned potential and then loosely by DFT, which in a few left the potential's cell as it was.", "In our tests the cohesive energies of 22 transition metals missed by 0.4 eV per atom on average, and a compound carries its elements' errors in proportion.", "The states at the Fermi level are averaged over about 0.1 eV.", "The formation energy is relative to bcc V, antiferromagnetic bcc Cr and fcc Pt.", "Our list of phases has no other structure of this formula, so none was compared.", "r²SCAN puts the magnetic metals Cr, Fe and Co too low in energy beside many of their compounds, so one that has been made can seem unstable, most of all where that element is among its competing phases. In our tests, the formation energies of CoSb, Co₂P, Zr₂Co, HfCo₂, FeGe, FeSi and Cr₃Si lay about 0.1 to 0.2 eV per atom above measured ones, but those of Pt's alloys with Cr or Fe (CrPt₃, FePt, FePt₃ and Fe₃Pt) lay about as far below.", "r²SCAN can give a metal moments that are too large, or that the real one lacks, and can choose the wrong order."], "values": {"formation_energy_eV_per_atom": -0.542, "energy_above_hull_meV_per_atom": 35, "cohesive_energy_eV_per_atom": 5.42, "band_gap_eV": 0.0, "states_at_fermi_level_per_eV_per_atom": 0.7, "unenhanced_sommerfeld_coefficient_mJ_per_K2_per_mol_of_atoms": 1.65, "density_g_per_cm3": 14.33, "volume_Å3_per_atom": 14.29, "magnetic_order": "ferrimagnetic", "kind_of_order_is_decided_in_this_method": true, "net_moment_μB_per_formula_unit": 1.3, "formation_energy_with_spin_orbit_eV_per_atom": -0.535, "band_gap_with_spin_orbit_eV": 0.0, "states_at_fermi_level_with_spin_orbit_per_eV_per_atom": 0.7, "dimensions_of_bonding": 3, "is_polar": false, "nearest_neighbours_Å": {"Cr–Pt": 2.72, "V–Pt": 2.72}, "neighbours": {"V": "8 Pt at 2.72 Å and 4 Cr at 2.73 Å [cuboctahedron]", "Cr": "8 Pt at 2.72 Å and 4 V at 2.73 Å [cuboctahedron]", "Pt": "4 V at 2.72 Å, 4 Cr at 2.72 Å and 4 Pt at 2.73 Å [cuboctahedron]"}, "shortest_distances_of_other_pairs_Å": {"V–V": 3.83, "Cr–Cr": 3.83}, "lowest_mixture_of_other_formulas": [{"formula": "CrPt", "space_group": "P4/mmm", "share_of_atoms": 0.5, "formation_energy_eV_per_atom": -0.477, "structure_is_from": "the Materials Project"}, {"formula": "VPt", "space_group": "Pmma", "share_of_atoms": 0.5, "formation_energy_eV_per_atom": -0.678, "structure_is_from": "the Materials Project"}], "energy_above_that_mixture_meV_per_atom": 35}, "structure": {"cell": {"a": 3.861, "c": 3.833}, "sites": [["V", "1a", 0, 0, 0], ["Cr", "1c", 0.5, 0.5, 0], ["Pt", "2e", 0, 0.5, 0.5]], "relaxed_in": "r²SCAN", "before_relaxation": {"source": "a calculated one from the Open Quantum Materials Database", "space_group": "P4/mmm", "cell": {"a": 3.822, "c": 3.86}, "sites": [["V", "1a", 0, 0, 0], ["Cr", "1c", 0.5, 0.5, 0], ["Pt", "2e", 0, 0.5, 0.5]]}}, "run_times": {"relaxation_and_ground_state": ["The learned potential PET-OMat, first guess at the structure, which DFT may not use (4 atoms): 8 s on 4 vCPUs (Intel Xeon).", "r²SCAN single point (4 atoms, 150 k-points, spin-polarised): 46 s on 4 vCPUs (AMD EPYC).", "r²SCAN relaxation (4 atoms, 640 k-points, spin-polarised, 6 steps): 17 s on 4 vCPUs (AMD EPYC).", "r²SCAN relaxation, 3 runs (spin-polarised): from 19 s (4 atoms, 3,456 k-points, 5 steps) to 30 s (8 atoms, 9×9×9 k-mesh, 6 steps) on 16 vCPUs (AMD EPYC), summing to 68 s.", "r²SCAN single point, 12 runs (light settings): from 6 s (4 atoms, 686 k-points) to 33 s (8 atoms, 384 k-points, spin-polarised) on 4 vCPUs (AMD EPYC), summing to 3.0 min.", "r²SCAN single point (8 atoms, 9×9×9 k-mesh, spin-polarised): 12 s on 16 vCPUs (AMD EPYC).", "r²SCAN single point with band energies (4 atoms, 3,456 k-points, bands at 333 k-points, spin-polarised): 13 s on 16 vCPUs (AMD EPYC).", "r²SCAN single point with density of states (4 atoms, 2,662 k-points, spin-polarised): 26 s on 4 vCPUs (AMD EPYC).", "r²SCAN+SOC single point with density of states (4 atoms, 2,662 k-points): 22 s on 16 vCPUs (AMD EPYC).", "Together these used 49 vCPU-minutes."]}}